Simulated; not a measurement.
{"formula": "Bi12GeO20", "space_group": "I23", "property": "the electronic and static permittivities, Born charges and optical vibrations at Γ", "method": {"name": "the dielectric response, starting from the crystal as relaxed in revPBE+D3", "program": "our DFT code", "run_in": "revPBE+D3", "as_run": ["Our DFT code calculated the response to a field and the vibrations at Γ by perturbation theory in revPBE+D3, for the relaxed crystal."], "by_quantity": ["birefringence: revPBE+D3, of the electrons alone, at long wavelengths; in size", "refractive index: revPBE+D3, of the electrons alone, at long wavelengths"], "in_general": "Perturbation theory gives the electronic permittivity and, except in most magnets, the Born charges. Where it can't take the ground state's functional, another stands in. Harmonic vibrations give the ions' part. Against measurements, r²SCAN's electronic permittivity was typically 5% off (HSE06's 2%), at worst 31% high or 66% low, and the top frequency 3%. Across 120 crystals, r²SCAN's static permittivity was typically 4% off below 20, and 21% above. Our DFT code gives the electrons' response and force constants. A repeat uses VASP. Our own scripts take slopes where runs give only forces or Berry phases, impose symmetry and sum rules, find the modes, and apply Gonze and Lee's formulas."}, "notes": ["Our DFT code calculated the response to a field and the vibrations at Γ by perturbation theory in revPBE+D3, for the relaxed crystal."], "structure": {"cell": {"a": 10.155}, "sites": [["Bi", "24f", 0.0145, 0.1747, 0.6805], ["Ge", "2a", 0, 0, 0], ["O", "8c", 0.1017, 0.1017, 0.1017], ["O", "8c", 0.305, 0.305, 0.305], ["O", "24f", 0.0127, 0.3665, 0.2449]], "relaxed_in": "revPBE+D3", "starting_structure": "a measured one from the Crystallography Open Database"}, "values": {"electronic_permittivity": 6.38, "static_permittivity": 32.6, "refractive_index": 2.526, "birefringence": 0, "lowest_optical_vibration_at_Γ_in_cm⁻¹": 48, "highest_vibration_at_Γ_without_the_longitudinal_shift_in_cm⁻¹": 680, "highest_vibration_at_Γ_with_the_longitudinal_shift_in_cm⁻¹": 680}, "notes_on_the_results": {"notes": ["Electronic permittivity ε∞, with the ions held: 6.38. Well below the gap and above the vibrations, the mean gives a refractive index of 2.526.", "Born charges in e, as means over directions: Bi +4.32 (principal values +3.37, +4.53 and +5.05), Ge +3.31, O1 −2.68, O2 −2.86 (principal values −3.65, −3.65 and −1.26), O3 −2.75 (principal values −3.94, −2.60 and −1.70).", "Static permittivity, with the ions free and the cell held: 32.6. Of the 26.2 that the ions add to the mean, 4.95 comes from the vibration at 106 cm⁻¹ (kinetic energy 79% Bi and 19% O), 4.92 from that at 124 cm⁻¹ (46% Bi, 28% O and 26% Ge) and 3.84 from that at 229 cm⁻¹ (92% O). The lowest vibration that adds 0.1 or more is at 48 cm⁻¹ (97% Bi), and adds 1.93. The polar vibrations' mean frequency, weighted by what each adds and taken over inverse squares, is 105 cm⁻¹.", "Optical vibrations at Γ, without the longitudinal shift, run from 48 to 680 cm⁻¹, and number 96. The lowest one's kinetic energy is 97% Bi, and the highest one's 100% O. With the field that a long polar wave brings, the polar vibrations reach 660 cm⁻¹ at most, so the highest frequency is still the 680 of one that isn't polar."]}, "run_times": {"this_calculation": ["Our DFT code, revPBE+D3 DFPT Γ-point phonons, permittivity and Born charges with their ground state (33 atoms, 3×3×3 k-mesh, 4×4×4 k-mesh for the field's response in a reduced basis): 8.9 min on 16 vCPUs (Intel Xeon)."]}}